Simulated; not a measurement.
{"formula": "VPd6In", "space_group": "P4/mmm", "property": "altermagnetism and spin splitting", "method": {"name": "r²SCAN", "program": "dft", "known_error": "Its classing of a given order agreed with a second analysis for all 137 antiferromagnets in our tests, so it is as sure as the calculated order and structure."}, "notes": ["In the calculated order, spins are opposed in all of the V–V pairs at 3.93 Å and in none at 5.55 Å. The real crystal's pattern can be another.", "The remaining notes are on the crystal's structure and ground state.", "r²SCAN can give a metal moments that are too large, or that the real one lacks, and can choose the wrong order."], "values": {"is_altermagnet": false, "largest_spin_moment_within_a_sphere_μB": 1.59}, "structure": {"cell": {"a": 3.926, "c": 7.909}, "sites": [["V", "1a", 0, 0, 0], ["Pd", "1c", 0.5, 0.5, 0], ["Pd", "1d", 0.5, 0.5, 0.5], ["Pd", "4i", 0, 0.5, 0.2381], ["In", "1b", 0, 0, 0.5]], "relaxed_in": "r²SCAN", "starting_structure": "a calculated one from the Alexandria database"}, "ground_state": {"method": "r²SCAN", "program": "dft", "energy_above_hull_meV_per_atom": 0, "magnetic_order": "antiferromagnetic"}, "notes_on_the_results": {"notes": ["It isn't an altermagnet, since a translation takes one spin's atoms to the other's, which makes the two spins' bands the same at every k-point. None of the orders that were searched is one."]}}